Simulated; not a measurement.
{"formula": "Er3CuSnS7", "space_group": "P6_3", "property": "relaxed structure and formation energy", "method": {"name": "r²SCAN", "program": "our DFT code", "known_error": "On compounds of trivalent lanthanides with 4f in the core in our tests, it missed measured volumes by 1.5% and five formation enthalpies by 0.1 eV per atom on average. Its competing phases and elements may have used any of our builds. Put on one zero, their energies agreed within 0.13 meV per atom in nine of ten, but about one magnetic run in fifty ended in another state."}, "notes": ["A learned potential took the relaxation's first steps, and DFT finished it. No distortion of lower symmetry was looked for, except any that an order of spins or orbitals brings, so the crystal may be unstable against one.", "The values with spin–orbit coupling rest on a further run, with no atom moved. All the others leave it out.", "The hull is built from a list of measured and predicted phases of these elements, in the same method. Most of those were relaxed by a learned potential and then loosely by DFT, which in a few left the potential's cell as it was.", "A label such as S1 counts that element's sites, in the structure's order.", "Our list of phases has no other structure of this formula, so none was compared.", "Er is calculated as trivalent, with its 4f electrons held in the core, so their moment and levels are left out. Its PAW file is pslibrary's, regenerated with an added f projector that was set by agreement with VASP.", "Holding 4f in the core leaves false steps in formation energy from one lanthanide to the next. The energy above the hull mostly cancels these steps. A frozen 4f shell overstates the lanthanides' contraction. In our r²SCAN tests against measured cells, insulators' volumes were typically 2% too large with Pr or Nd and 1 to 2% too small with Dy to Tm, against 0.5% too large with Y, La or Lu.", "r²SCAN puts Cu's and Ag's filled d levels too high, so such a compound's gap is typically 0.6 to 1.1 eV too narrow, and can close.", "Its values with spin–orbit coupling are our DFT code's without it, plus the changes that VASP finds in r²SCAN, since our DFT code can't add it with our PAW files that hold 4f electrons in the core."], "values": {"formation_energy_eV_per_atom": -1.645, "energy_above_hull_meV_per_atom": 31, "band_gap_eV": 1.79, "gap_is_direct": true, "least_direct_gap_eV": 1.79, "density_g_per_cm3": 6.02, "volume_Å3_per_atom": 20.88, "magnetic_order_without_4f_moments": "none", "formation_energy_with_spin_orbit_eV_per_atom": -1.639, "band_gap_with_spin_orbit_eV": 1.77, "least_direct_gap_with_spin_orbit_eV": 1.77, "dimensions_of_bonding": 3, "is_polar": true, "nearest_neighbours_Å": {"Cu–S": 2.21, "Sn–S": 2.38, "Er–S": 2.7}, "neighbours": {"Er": "7 S at 2.70 to 3.16 Å and 1 Cu at 3.11 Å [2 more S at 3.74 to 3.80 Å]", "Cu": "3 S at 2.21 Å, 3 Er at 3.11 Å and 2 Cu at 3.12 Å [CuS₃ trigonal plane]", "Sn": "4 S (1 at 2.38 and 3 at 2.40 Å) [SnS₄ tetrahedron, angles 99 to 119°]", "S1": "1 Sn at 2.38 Å and 3 Er at 2.81 Å", "S2": "1 Sn at 2.40 Å and 3 Er (1 at 2.83, 1 at 2.86 and 1 at 3.16 Å)", "S3": "1 Cu at 2.21 Å and 3 Er (1 at 2.70, 1 at 2.71 and 1 at 2.81 Å)"}, "shortest_distances_of_other_pairs_Å": {"Er–Sn": 3.74}, "lowest_mixture_of_other_formulas": [{"formula": "Er2S3", "space_group": "Ia-3", "share_of_atoms": 0.625, "formation_energy_eV_per_atom": -2.407, "structure_is_by_analogy": true}, {"formula": "Cu3SnS4", "space_group": "I-42m", "share_of_atoms": 0.222, "formation_energy_eV_per_atom": -0.435, "structure_is_from": "Alexandria"}, {"formula": "SnS2", "space_group": "P-3m1", "share_of_atoms": 0.083, "formation_energy_eV_per_atom": -0.492, "structure_is_from": "the Materials Project"}, {"formula": "Sn2S3", "space_group": "Pnma", "share_of_atoms": 0.069, "formation_energy_eV_per_atom": -0.491, "structure_is_from": "the Materials Project"}], "energy_above_that_mixture_meV_per_atom": 31}, "structure": {"cell": {"a": 9.634, "c": 6.234}, "sites": [["Er", "6c", 0.1553, 0.3604, 0], ["Cu", "2a", 0, 0, 0.1217], ["Sn", "2b", "1/3", "2/3", 0.4358], ["S", "2b", "1/3", "2/3", 0.8182], ["S", "6c", 0.0817, 0.5592, 0.2521], ["S", "6c", 0.1191, 0.2628, 0.5859]], "relaxed_in": "r²SCAN", "before_relaxation": {"source": "a calculated one from the Materials Project", "space_group": "P6_3", "cell": {"a": 9.721, "c": 6.16}, "sites": [["Er", "6c", 0.1417, 0.3585, 0], ["Cu", "2a", 0, 0, 0.0991], ["Sn", "2b", "1/3", "2/3", 0.4376], ["S", "2b", "1/3", "2/3", 0.8258], ["S", "6c", 0.083, 0.5684, 0.2506], ["S", "6c", 0.1104, 0.2624, 0.5737]]}}, "notes_on_the_results": {"notes": ["Through its 7 S, Er shares edges with 4 Er, 1 Cu and 1 Sn, and corners with 6 Er, 1 Cu and 2 Sn. Through its 3 S, Cu shares edges with 3 Er, and corners with 3 Er. Through its 4 S, Sn shares edges with 3 Er, and corners with 6 Er.", "The formation energy is relative to hcp Er (taken without spin, though weak 5d moments would lower that metal by about 20 meV per atom in r²SCAN with 4f frozen), fcc Cu, grey Sn and orthorhombic S₈.", "The Er₂S₃ in the mixture lies 11 meV per atom below a measured form, which is in space group P2_1/m (COD 1526828).", "No moments survive from a start with parallel spins.", "The band gap is direct, at a point near k = (0, 0, 0.36). Here k is in the reciprocal axes of the conventional cell.", "In VASP's r²SCAN, the gap with spin–orbit coupling is 1.77 eV, against 1.79 eV without it."]}, "run_times": {"relaxation_and_ground_state": ["The learned potential PET-OMat, first guess at the structure, which DFT may not use (24 atoms): 13 s on 4 vCPUs (AMD EPYC).", "Our DFT code, r²SCAN single point, 2 runs (24 atoms): 44 s (96 k-points) and 53 s (36 k-points, spin-polarised) on 4 vCPUs (AMD EPYC).", "Our DFT code, r²SCAN relaxation (24 atoms, 36 k-points, 6 steps): 20 s on 16 vCPUs (AMD EPYC).", "Our DFT code, r²SCAN single point with band energies, 2 runs (24 atoms, 36 k-points): 12 s (bands at 13 k-points) and 27 s (bands at 53 k-points) on 16 vCPUs (AMD EPYC)."]}}